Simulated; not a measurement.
{"formula": "KAuSn3", "space_group": "I4mm", "property": "Mössbauer parameters", "of": {"nucleus": "197Au"}, "method": {"name": "r²SCAN", "program": "dft", "known_error": "Those of linear gold(I) were 11 to 38% too small, and those of square-planar gold(III) up to 1.9 mm/s off, most of all where the measured one is near zero."}, "notes": ["Spin–orbit coupling is left out, which can move the gradients at and beside Au and Sn. In our tests it moved some heavy elements' by next to nothing, and Bi's in Bi₂Se₃ by over half.", "The line was fitted to shifts from −1.47 to +2.45 mm/s, so one outside that range may be further off."], "values": {"sites": {"Au": {"isomer_shift_mm_per_s": null, "quadrupole_splitting_mm_per_s": -0.92, "Vzz_1e21_V_per_m2": -8.66, "asymmetry": 0, "Vzz_axis": "along c (towards a neighbouring Sn)"}}}, "structure": {"cell": {"a": 4.935, "c": 11.639}, "sites": [["K", "2a", 0, 0, 0], ["Au", "2a", 0, 0, 0.3692], ["Sn", "2a", 0, 0, 0.6027], ["Sn", "4b", 0, 0.5, 0.2561]], "relaxed_in": "r²SCAN", "starting_structure": "a calculated one from the Alexandria database"}, "ground_state": {"method": "r²SCAN", "program": "dft", "energy_above_hull_meV_per_atom": 0, "magnetic_order": "none"}, "notes_on_the_results": {"notes": ["The parameters are for atoms at rest. Velocities are for the γ ray of 77.3 keV. The splitting has the sign of eQVzz, for the ground level's tabulated quadrupole moment Q of +547 mb (Stone, IAEA, INDC(NDS)-0833, 2021).", "At Au the isomer shift comes out as +2.77 mm/s.", "By Löwdin's projections in the DFT code, Au's d orbitals hold 9.65 electrons, and dxy + dx²−y² − (dxz + dyz)/2 − dz² is −0.04, with z along the axis of Vzz. These counts move charge from anions to cations, so they compare only between sites with like neighbours, and to about 0.03 electron. A positive imbalance makes Vzz more positive, but uneven p orbitals, which aren't counted, often outweigh it.", "The isomer shift is against a source in Pt, from the density at the nucleus by a straight line that is fitted to the measured shifts of 12 sites. It misses those by nearly a fifth of their range, so the shift isn't given as a value."]}, "run_times": {"this_property": ["r²SCAN single point with electric field gradients (5 atoms, 3,087 k-points): 68 s on 4 vCPUs (Intel Xeon).", "r²SCAN single point with electric field gradients on a coarser k-mesh as a check (5 atoms, 1,600 k-points): 63 s on 4 vCPUs (Intel Xeon).", "r²SCAN single point (5 atoms, 600 k-points): 23 s on 4 vCPUs (Intel Xeon).", "Together these used 10 vCPU-minutes."]}}